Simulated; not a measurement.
{"title": "The residual resistivity of Ru (hcp) with O between the sites, 12.0 for each 100 of all its sites", "composition, at.%": {"Ru": 89.3, "O": 10.7}, "the perfect crystal": "Ru (hcp), P6_3/mmc (194)", "series": ["The residual resistivity of Ru (hcp) with O between the sites", "The residual resistivity of Ru (hcp) with defects, about 12 for each 100 of all the crystal's sites", "The residual resistivity of conductors with O between the sites, about 12 for each 100 of all the crystal's sites"], "method": "The Kubo–Greenwood formula, summed by our own script on the levels and velocities of plane-wave PAW DFT in VASP 6.6.1, in r²SCAN, PBEsol and LDA, all on structures that PBEsol relaxed at 520 eV on 2×2×2 k-points. Each method has one self-consistent run on each cell, on 8 other inequivalent k-points, at 400 eV, with a Gaussian smearing of 0.1 eV and the PBE PAW datasets O and Ru. The runs have no spin, and no moments were tried. A periodic cell conducts perfectly by itself, so each one's conductivity, as a mean over directions, was summed with an added scattering rate η of 0.1 to 0.5 eV (a Lorentzian's half width), and fitted to 1/(ρ + aη) + cη. The result is the cells' mean ρ, and the extrapolation is our own. The atoms are at rest, so it leaves out phonons, as well as grain boundaries, surfaces, spin–orbit coupling and localisation beyond the cell.", "structures found by": "Three supercells of different shapes each had 192 Ru sites. In each, 23 O atoms were put at random, but at least 2.45 Å apart, on images of one place. That place is the lowest that the learned potential PET-MAD found for a lone one, by relaxing it from 4 holes and points between neighbours. Each cell was shaken and relaxed on PET-MAD, and PBEsol then relaxed its atoms and its cell. The disorder is frozen in, and wasn't annealed. We didn't calculate whether the crystal would hold so much, or would hold it in this form, so a real film may instead have other defects, clusters or a second phase.", "our tests": "We compared about 680 of our results with about 3 defects for each 100 sites, in PBEsol, with the dilute limit by another method and program, which they needn't match exactly. In hosts with ample carriers, about 530 defects with no spin gave a median of 0.99 times that limit, with four fifths between 0.78 and 1.22 times, and all between 0.3 and 2.5. Another 70 weak scatterers, whose limit is under 5 µΩ·cm, gave 0.8 to 2.3 times, and 34 that were run with spin 0.2 to 1.9. In semimetals and other hosts with few carriers, 46 gave 0.1 to 3.3 times. That leaves out the cases that we call unresolved and ten whose guests lay in another place, and no larger amount was compared. The functionals share these errors, so their spread is no bound on them.", "lab check": "This method narrowly passed its lab check on crystals. r²SCAN (or PBEsol, for three with moments) was off by a factor of 1.32 on average, where our limit for passing is 1.35, against the measured residual resistivities of 21 crystals with 2 to 26% of vacancies or solutes. It gave 0.6 to 1.3 times the measured value, but 3.5 times for one nitride whose perfect crystal is unstable. It put in the right order all ten pairs that differ only in amount, and whose measured values differ by over 20%. None had interstitials or exchanged atoms, and none was of NiAl, TiN, Ru, Mo, Rh or Ir.", "results": {"r²SCAN": {"the residual resistivity, in µΩ·cm": 76.2, "the same from each cell alone, µΩ·cm": [76.9, 74.6, 77.3], "the same from η of 0.2 to 0.6 eV, µΩ·cm": 76.7, "the same for the perfect crystal, which should give zero, µΩ·cm": 0.3, "states at the Fermi level, per eV and atom": 0.78, "the perfect crystal's states there": 0.83}, "PBEsol": {"the residual resistivity, in µΩ·cm": 77.0, "the same from each cell alone, µΩ·cm": [77.8, 75.1, 77.9], "the same from η of 0.2 to 0.6 eV, µΩ·cm": 77.4, "the same for the perfect crystal, which should give zero, µΩ·cm": 0.3, "states at the Fermi level, per eV and atom": 0.81, "the perfect crystal's states there": 0.85}, "LDA": {"the residual resistivity, in µΩ·cm": 76.3, "the same from each cell alone, µΩ·cm": [77.1, 74.4, 77.2], "the same from η of 0.2 to 0.6 eV, µΩ·cm": 76.8, "the same for the perfect crystal, which should give zero, µΩ·cm": 0.3, "states at the Fermi level, per eV and atom": 0.81, "the perfect crystal's states there": 0.86}}, "the methods' range, as % of their mean": 1, "the resistivity over the number of defects for each 100 of all the sites, µΩ·cm": {"r²SCAN": 6.4, "PBEsol": 6.4, "LDA": 6.4}, "each element's rough share of the states at the Fermi level within the atoms' spheres, in r²SCAN, %": {"Ru": 98, "O": 2}, "the relaxed cells, in PBEsol": {"density, g/cm³": 11.8, "the perfect crystal's density, g/cm³": 12.7, "swelling over the perfect crystal with as many sites, % by volume (unsure by 0.5 points or more)": 9.2, "a guest's mean number of host atoms within 1.25 times its distance from the second nearest": {"Ru": 4.0}, "the largest principal strain of any cell against the perfect crystal, at equal volumes, % (unsure by up to 2 points)": 2.3, "rms move of the atoms from their sites, Å": 0.23, "shortest and typical distance from an atom of the first element to the nearest of the second, Å": {"O–O": [2.37, 2.62], "O–Ru": [1.88, 1.92], "Ru–Ru": [2.32, 2.53]}}, "the first cell": {"vectors, Å": [[5.529, -9.512, -8.964], [10.923, 0.007, 8.871], [-5.501, -9.45, 8.914]], "atoms, Å": [["O", 9.71, -8.61, 6.11], ["O", 4.11, -10.19, 7.05], ["O", 4.12, -13.43, -3.92], ["O", 8.29, -6.26, 4.78], ["O", 15.1, -8.65, 0.51], ["O", 5.41, -6.21, 10.73], ["O", -1.52, -8.65, 4.86], ["O", 9.81, -13.45, 0.38], ["O", 6.99, -10.3, -6.32], ["O", 8.27, -7.94, -1.77], ["O", 8.23, -12.62, 8.41], ["O", 2.79, -17.5, 2.65], ["O", -0.08, -11.04, 10.7], ["O", 8.18, -3.01, 7.0], ["O", 4.05, -8.71, 4.87], ["O", 5.41, -11.49, 1.46], ["O", 5.52, -12.63, 3.8], ["O", -2.76, -10.93, 4.93], ["O", 9.69, -5.72, 8.51], ["O", 3.93, -13.41, 0.54], ["O", 6.8, -4.15, 10.75], ["O", 0.18, -6.33, 1.74], ["O", 4.12, -10.24, 12.82], ["Ru", 1.34, -14.98, 1.11], ["Ru", 2.69, -15.67, 3.42], ["Ru", -0.05, -12.68, 1.16], ["Ru", 1.29, -13.44, 3.39], ["Ru", 0.03, -12.64, 5.57], ["Ru", 1.36, -13.44, 7.75], ["Ru", -1.12, -10.34, 5.78], ["Ru", 0.06, -11.07, 7.79], ["Ru", -3.0, -7.76, 5.73], ["Ru", -1.39, -8.65, 7.77], ["Ru", 2.76, -17.41, 0.73], ["Ru", 4.36, -18.33, 3.44], ["Ru", 4.08, -15.02, 5.58], ["Ru", 5.47, -15.8, 7.78], ["Ru", 2.43, -12.51, 1.27], ["Ru", 3.88, -13.54, 3.27], ["Ru", 2.67, -12.7, 5.52], ["Ru", 4.07, -13.45, 7.78], ["Ru", 1.4, -10.21, 1.06], ["Ru", 2.62, -11.04, 3.28], ["Ru", 1.4, -10.28, 5.54], ["Ru", 2.62, -11.15, 7.86], ["Ru", 1.46, -10.23, 9.88], ["Ru", 2.6, -11.11, 11.99], ["Ru", 0.08, -8.08, 0.95], ["Ru", 1.33, -8.63, 3.37], ["Ru", 0.07, -7.85, 5.74], ["Ru", 1.38, -8.7, 7.79], ["Ru", -0.03, -7.98, 9.93], ["Ru", 1.35, -8.7, 12.36], ["Ru", -1.43, -5.72, 5.76], ["Ru", 0.01, -6.28, 7.83], ["Ru", 4.13, -15.24, 1.2], ["Ru", 5.43, -15.88, 3.42], ["Ru", 2.59, -12.51, -3.16], ["Ru", 4.15, -13.46, -1.36], ["Ru", 6.82, -15.07, 5.58], ["Ru", 8.2, -15.79, 7.74], ["Ru", 5.87, -13.23, 0.78], ["Ru", 7.06, -13.61, 3.15], ["Ru", 5.44, -12.76, 5.77], ["Ru", 6.71, -13.55, 7.69], ["Ru", 5.47, -12.66, 9.95], ["Ru", 6.77, -13.42, 12.24], ["Ru", 4.1, -10.28, -3.31], ["Ru", 5.52, -11.05, -1.2], ["Ru", 4.0, -10.2, 0.98], ["Ru", 5.45, -10.71, 3.24], ["Ru", 4.11, -10.67, 5.2], ["Ru", 5.6, -11.14, 7.85], ["Ru", 4.11, -10.26, 9.93], ["Ru", 5.62, -11.12, 12.0], ["Ru", 2.79, -7.91, -3.36], ["Ru", 4.11, -8.68, -1.15], ["Ru", 2.67, -7.84, 0.97], ["Ru", 4.03, -8.56, 2.92], ["Ru", 2.57, -7.76, 5.67], ["Ru", 4.06, -8.45, 7.88], ["Ru", 2.64, -7.97, 9.98], ["Ru", 4.09, -8.47, 12.08], ["Ru", 8.16, -17.37, 5.54], ["Ru", 9.53, -18.06, 7.52], ["Ru", 1.62, -5.4, 0.9], ["Ru", 2.7, -6.25, 3.33], ["Ru", 1.39, -5.47, 5.61], ["Ru", 2.64, -6.28, 7.8], ["Ru", 6.78, -15.4, 1.29], ["Ru", 8.17, -15.9, 3.46], ["Ru", 0.07, -3.11, 1.11], ["Ru", 1.39, -3.95, 3.33], ["Ru", 5.71, -12.54, -3.25], ["Ru", 7.02, -13.44, -1.31], ["Ru", 9.6, -14.98, 10.07], ["Ru", -0.05, -15.76, 3.41], ["Ru", 8.17, -12.64, 5.49], ["Ru", 9.73, -13.49, 7.64], ["Ru", 8.19, -12.73, 10.31], ["Ru", -1.35, -13.43, 3.41], ["Ru", 6.96, -10.27, 0.98], ["Ru", 8.18, -11.07, 3.27], ["Ru", 6.76, -10.31, 5.45], ["Ru", 8.22, -10.87, 7.59], ["Ru", 6.85, -10.21, 9.91], ["Ru", 8.19, -10.94, 11.9], ["Ru", 6.6, -10.12, 14.6], ["Ru", -2.74, -11.09, 7.72], ["Ru", 5.46, -7.89, -3.32], ["Ru", 6.7, -8.78, -1.05], ["Ru", 5.47, -7.84, 1.01], ["Ru", 6.82, -8.62, 3.16], ["Ru", 5.55, -7.78, 5.63], ["Ru", 6.83, -8.73, 7.7], ["Ru", 5.5, -7.99, 9.88], ["Ru", 6.78, -8.62, 12.17], ["Ru", 5.37, -7.9, 14.52], ["Ru", -4.22, -8.6, 7.76], ["Ru", 4.18, -5.53, -3.34], ["Ru", 5.5, -6.34, -1.16], ["Ru", 4.14, -5.53, 1.08], ["Ru", 5.47, -6.3, 3.21], ["Ru", 4.08, -5.55, 5.45], ["Ru", 5.44, -6.27, 7.66], ["Ru", 3.68, -5.58, 10.13], ["Ru", 5.39, -6.26, 12.67], ["Ru", 9.5, -14.98, 5.6], ["Ru", 10.9, -15.78, 7.77], ["Ru", -2.71, -12.75, 5.66], ["Ru", 4.15, -3.99, -1.17], ["Ru", 2.76, -3.14, 1.02], ["Ru", 4.11, -3.96, 3.34], ["Ru", 2.74, -3.15, 5.49], ["Ru", 4.11, -3.95, 7.43], ["Ru", 8.29, -12.55, 1.17], ["Ru", 9.6, -13.35, 3.43], ["Ru", 1.39, -0.81, 0.73], ["Ru", 2.95, -1.68, 3.5], ["Ru", 6.9, -10.28, -3.29], ["Ru", 8.27, -11.09, -1.19], ["Ru", 0.21, -17.25, 1.27], ["Ru", 6.66, -8.64, -5.35], ["Ru", 10.91, -12.56, 5.59], ["Ru", 1.35, -13.38, -1.06], ["Ru", 9.59, -10.24, 1.13], ["Ru", 10.97, -11.01, 3.33], ["Ru", 9.52, -10.38, 5.35], ["Ru", 10.97, -11.05, 7.78], ["Ru", 9.57, -10.36, 9.91], ["Ru", -0.01, -11.0, 3.31], ["Ru", 8.31, -7.93, -3.65], ["Ru", 9.8, -8.8, -0.99], ["Ru", 8.21, -7.94, 1.01], ["Ru", 9.55, -8.67, 3.21], ["Ru", 7.98, -8.1, 5.41], ["Ru", 9.58, -8.73, 8.0], ["Ru", 8.16, -7.94, 9.91], ["Ru", -1.38, -8.68, 2.95], ["Ru", 1.35, -15.03, 5.57], ["Ru", 8.24, -6.17, -1.02], ["Ru", 6.79, -5.51, 0.98], ["Ru", 8.24, -6.28, 2.86], ["Ru", 6.68, -5.43, 5.54], ["Ru", 8.12, -6.39, 7.54], ["Ru", 7.0, -5.77, 9.73], ["Ru", 8.01, -6.3, 12.38], ["Ru", 12.31, -14.97, 5.67], ["Ru", 2.72, -15.76, -1.12], ["Ru", 5.48, -3.33, 0.94], ["Ru", 6.8, -4.0, 3.18], ["Ru", 5.54, -3.18, 5.56], ["Ru", 6.73, -4.0, 7.84], ["Ru", 11.15, -12.29, 1.12], ["Ru", 12.3, -13.45, 3.7], ["Ru", -1.54, -10.18, 9.79], ["Ru", 5.53, -1.59, 3.72], ["Ru", 9.62, -10.27, -3.31], ["Ru", 10.99, -11.06, -1.19], ["Ru", 12.31, -10.24, 5.48], ["Ru", 2.71, -11.04, -1.1], ["Ru", 11.0, -7.87, 1.13], ["Ru", 12.33, -8.68, 3.3], ["Ru", 11.18, -7.74, 5.29], ["Ru", 1.41, -8.74, -1.18], ["Ru", 9.68, -5.49, 0.99], ["Ru", 10.97, -6.25, 3.25], ["Ru", 9.82, -5.4, 5.58], ["Ru", 11.22, -6.44, 7.58], ["Ru", 9.39, -5.45, 10.42], ["Ru", 0.01, -6.29, 3.67], ["Ru", 2.72, -12.68, 9.96], ["Ru", 9.66, -3.97, 3.19], ["Ru", 8.23, -3.17, 5.09], ["Ru", 9.68, -3.9, 7.8], ["Ru", 8.24, -3.05, 9.95], ["Ru", -1.4, -3.79, 3.16], ["Ru", 6.86, -0.76, 5.68], ["Ru", 8.18, -1.33, 7.97], ["Ru", 12.33, -10.12, 1.12], ["Ru", 13.68, -11.04, 3.35], ["Ru", 5.51, -17.42, 5.57], ["Ru", 12.34, -8.65, -1.13], ["Ru", 13.56, -7.76, 1.28], ["Ru", 4.1, -8.67, -5.49], ["Ru", 6.83, -14.99, 10.02], ["Ru", 13.7, -6.27, 3.34], ["Ru", 12.37, -5.47, 5.49], ["Ru", 2.84, -6.31, -1.16], ["Ru", 10.96, -3.13, 5.55], ["Ru", 1.4, -3.93, -1.16], ["Ru", 4.03, -10.25, 14.74], ["Ru", 10.89, -1.61, 7.75], ["Ru", 15.1, -10.43, 1.23], ["Ru", 5.41, -11.09, -5.45]]}, "run_times": ["relaxations with the learned potential PET-MAD, and not DFT, 5 runs (57 to 215 atoms): 17 to 75 s each on 4 vCPUs (AMD EPYC).", "PBEsol relaxation, in VASP, 4 runs (192 to 215 atoms): 1,286 to 15,259 s each on 32 vCPUs (AMD EPYC, Intel Xeon).", "r²SCAN single point with optical matrix elements, in VASP, 6 runs (192 to 215 atoms): 2,486 to 7,850 s each on 32 vCPUs (AMD EPYC, Intel Xeon).", "PBEsol single point with optical matrix elements, in VASP, 6 runs (192 to 215 atoms): 2,045 to 4,881 s each on 32 vCPUs (AMD EPYC).", "LDA single point with optical matrix elements, in VASP, 6 runs (192 to 215 atoms): 1,933 to 4,762 s each on 32 vCPUs (AMD EPYC, Intel Xeon)."]}